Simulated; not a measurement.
{"formula": "RbHg(HF2)F4", "space_group": "P-1", "property": "band gap", "method": {"name": "HSE06, without phonons or spin–orbit coupling, but for the values that name the coupling", "program": "dft", "known_error": "In our tests on 150 semiconductors to which it gave 1 to 4 eV, HSE06 missed the measured gap by 0.3 eV on average, and was up to about 1 eV too narrow in ionic ones."}, "notes": ["The change that spin–orbit coupling makes to the gap is from HSE06 made self-consistent with it.", "In our tests on 16 gaps under 4 eV, HSE06 with the coupling was 0.2 eV narrower than measured on average, and it can be 1 eV narrower in an ionic crystal.", "Coordinates of k are in the reciprocal axes of the conventional cell."], "caution": "The crystal's structure or ground state is in some doubt; see the notes after the results.", "values": {"band_gap_eV": 2.7, "gap_type": "indirect, but nearly direct", "valence_top_at": "zone-boundary point k = (0, 0.5, 0)", "conduction_bottom_at": "zone-boundary point k = (0.5, −0.5, 0)", "least_direct_gap_eV": 2.72, "least_direct_gap_at": "zone-boundary point k = (0.5, −0.5, 0)", "band_gap_with_spin_orbit_eV": 2.77, "least_direct_gap_with_spin_orbit_eV": 2.78}, "structure": {"cell": {"a": 4.769, "b": 4.726, "c": 6.023, "alpha": 89.83, "beta": 97.23, "gamma": 99.82}, "sites": [["Rb", "1a", 0, 0, 0], ["Hg", "1h", 0.5, 0.5, 0.5], ["H", "1e", 0.5, 0.5, 0], ["F", "2i", 0.1544, 0.5499, 0.3121], ["F", "2i", 0.3026, 0.1364, 0.589], ["F", "2i", 0.4234, 0.6669, 0.8817]], "relaxed_in": "r²SCAN", "starting_structure": "a calculated one from the Alexandria database"}, "ground_state": {"method": "r²SCAN", "program": "dft", "energy_above_hull_meV_per_atom": 0, "band_gap_eV": 1.36, "band_gap_with_spin_orbit_eV": 1.4, "magnetic_order": "none"}, "notes_on_the_results": {"notes": ["The remaining notes are on the crystal's structure and ground state.", "The crystal's relaxation moved far from the starting structure."]}, "run_times": {"this_property": ["HSE06 single point with band energies, 2 runs (9 atoms): 4 s (32 k-points, bands at 1 k-point) and 25 s (120 k-points, bands at 7 k-points) on 16 vCPUs.", "HSE06+SOC single point with band energies (9 atoms, 32 k-points, bands at 1 k-point): 23 s on 16 vCPUs (AMD EPYC).", "Together these used 14 vCPU-minutes."]}}